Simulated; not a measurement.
{"material": "amorphous Ge₃₇Si₂₄S₃₉", "family": "selector and phase-change alloys", "design": {"base": "Ge", "second": "Si", "second_percent": 24, "third": "S", "third_percent": 39, "fourth": null, "fourth_percent": 0}, "nominal_atomic_percent": {"Ge": 37.0, "S": 39.0, "Si": 24.0}, "method": "One cell of this glass, which learned potentials quenched from the melt and DFT then relaxed. One cell's values scatter about the glass's. The melts were cooled under a load, which was chosen to bring six trial glasses near their measured densities. So fast a quench leaves more disorder than a real glass has, and the composition may really crystallise or unmix. VASP then calculated the cells in r²SCAN+rVV10 at one k-point, without spin. A cell counts as relaxed if no force is over 0.15 eV/Å. A learned potential proposes how the ions follow a strain or a field, and directions in which it slides are pinned. That can leave one cell's modulus a fifth too high. The moduli are Voigt's averages, an upper bound. Neighbours are counted within 0.4 Å of the sum of their covalent radii but not across four-membered rings, and their means are over the atoms. The mean bond length averages each kind of bond's median. The formation energy is from the elements' crystals and molecules, whose runs had their own cutoff and k-meshes, with no correction. The electrons' responses are plain r²SCAN's. The spectrum is of independent electrons on a finer mesh, with the empty bands raised by HSE06's shift. Tauc's line is fitted where α is 100,000 to 400,000 per cm. The index is at 1550 nm, from that spectrum alone. The index leaves out the defects' absorption, below the Tauc gap or under 0.25 eV in r²SCAN. A nearly gapless cell's index can be a fifth from the others'.", "check_against_measurements": {"summary": "Against measurements on chalcogenide films and glasses, this method's mean error, and its root-mean-square error in a change, were: density 3% low and 4% (32 cases, and 1 with no value); Young's modulus 14% low and 20% (32 cases); index 7% high and 11% (18 cases); dielectric constant κ 4% high and 24% (8 cases, and 2 with no value); Tauc gap 22% low and 29% (27 cases). Over amorphous materials of all sorts, they were 1% high and 2% for 50 bond lengths, and 1% high and 13% for 53 coordination numbers. Between like materials the Tauc gap did no better than predicting no change. There were too few cases to judge dielectric constant κ. No formation energy or thermal conductivity was compared.", "properties": {"density": {"bar": "met", "least_change_taken_as_resolved": "10%"}, "Young's modulus": {"bar": "missed, with an error in a change of 20%, against a bar of 13% and 44% for predicting no change", "least_change_taken_as_resolved": "22%"}, "refractive index": {"bar": "missed, with an error in a change of 11%, against a bar of 3.5% and 22% for predicting no change", "least_change_taken_as_resolved": "13%"}, "mean bond length": {"bar": "missed, with an error in a change of 2.7% among films, against a bar of 2% and 22% for predicting no change", "least_change_taken_as_resolved": "4%"}, "mean coordination number": {"bar": "missed, with an error in a change of 13% (15% among films), against a bar of 10% and 69% for predicting no change", "least_change_taken_as_resolved": "17%"}}, "failed": {"Tauc gap, between like materials": "an error in a change of 29%, against a bar of 9% and 24% for predicting no change"}}, "caution": "Some of these results are doubtful; see the notes after them.", "atoms_in_the_cell": {"Ge": 37, "S": 39, "Si": 24}, "density_g_per_cm3": 3.175, "youngs_modulus_gpa": 40.776, "mean_coordination": 3.16, "mean_bond_length_angstrom": 2.316, "formation_energy_ev_per_atom": -0.193, "static_dielectric_constant": 12.22, "refractive_index": 3.269, "tauc_gap_ev": 0.664, "bulk_modulus_gpa": 25.632, "shear_modulus_gpa": 16.51, "electronic_dielectric_constant": 9.293, "hse06_gap_between_levels_at_gamma_ev": 0.901, "failures": [], "structure_from_the_learned_potential": {"cubic_cell_side_angstrom": 13.457, "positions_angstrom": {"Ge": [[3.253, 9.624, 2.999], [4.122, 12.053, 6.115], [1.76, 2.171, 1.154], [2.883, 11.76, 0.964], [3.372, 4.024, 1.763], [0.99, 9.493, 6.613], [4.607, 11.266, 8.41], [6.009, 7.26, 5.326], [7.207, 2.6, 1.854], [1.416, 13.062, 4.318], [12.333, 4.55, 3.938], [9.092, 4.289, 1.665], [3.536, 8.976, 7.913], [12.988, 5.666, 6.049], [2.68, 0.683, 6.114], [2.456, 2.895, 5.214], [11.644, 5.779, 8.173], [9.674, 12.832, 6.593], [7.613, 5.414, 4.813], [9.948, 8.122, 3.52], [2.402, 7.355, 3.635], [6.82, 2.876, 9.398], [9.739, 5.681, 3.642], [8.645, 5.281, 6.976], [5.722, 7.368, 7.788], [12.375, 8.031, 3.058], [1.548, 4.431, 6.844], [5.555, 9.289, 3.948], [12.909, 5.914, 1.875], [0.812, 2.887, 3.36], [6.202, 11.453, 4.882], [4.221, 4.018, 4.056], [8.208, 10.917, 6.239], [0.439, 7.705, 5.026], [11.918, 10.288, 6.648], [2.239, 10.809, 4.926], [9.842, 9.001, 5.865]], "S": [[1.086, 0.455, 7.727], [9.759, 0.456, 12.994], [2.576, 0.174, 2.414], [6.173, 5.967, 0.095], [11.844, 4.865, 11.469], [1.868, 11.572, 10.916], [9.073, 2.31, 9.066], [4.031, 13.279, 13.009], [10.467, 10.87, 12.045], [3.154, 6.022, 7.028], [7.168, 11.51, 13.236], [9.593, 11.326, 1.988], [2.65, 8.574, 9.94], [1.464, 6.024, 11.943], [12.094, 8.155, 12.408], [9.102, 7.932, 9.532], [6.609, 1.711, 5.563], [11.526, 0.163, 10.005], [12.952, 0.981, 3.67], [6.394, 12.536, 2.917], [1.204, 1.493, 11.215], [1.624, 3.764, 9.006], [11.241, 10.507, 8.812], [11.675, 2.479, 6.748], [4.305, 5.927, 10.521], [12.985, 12.91, 13.306], [3.901, 0.766, 9.653], [13.144, 9.847, 1.92], [10.961, 3.193, 0.912], [11.609, 12.278, 5.6], [7.04, 9.032, 2.265], [5.268, 3.106, 12.189], [13.179, 7.211, 9.19], [9.665, 1.664, 3.826], [8.144, 12.246, 9.731], [3.83, 8.469, 13.136], [9.46, 6.032, 0.202], [7.61, 5.037, 10.436], [6.237, 8.875, 11.116]], "Si": [[9.824, 7.29, 7.595], [4.298, 7.988, 11.101], [0.958, 11.352, 12.839], [9.229, 11.911, 13.427], [11.302, 12.834, 11.967], [2.77, 0.015, 11.33], [7.467, 11.067, 1.847], [11.383, 5.122, 0.108], [8.737, 1.483, 5.76], [1.891, 6.005, 1.768], [10.147, 12.34, 8.894], [5.526, 3.974, 0.716], [3.917, 6.166, 5.023], [11.532, 2.361, 4.604], [7.154, 8.733, 9.15], [6.727, 5.158, 8.375], [13.021, 6.623, 11.204], [6.517, 3.354, 4.089], [1.937, 7.476, 13.429], [5.847, 5.078, 11.678], [7.071, 10.925, 8.348], [9.614, 3.087, 7.191], [0.247, 9.152, 13.434], [1.956, 1.683, 9.23]]}}, "structure_relaxed_by_dft": {"cubic_cell_side_angstrom": 13.411, "positions_angstrom": {"Ge": [[3.253, 9.699, 2.991], [4.044, 12.08, 6.076], [1.756, 2.287, 1.192], [2.69, 11.714, 1.101], [3.41, 4.092, 1.761], [0.863, 9.596, 6.524], [4.5, 11.299, 8.372], [6.131, 7.261, 5.237], [7.151, 2.56, 1.753], [1.297, 13.097, 4.368], [12.362, 4.543, 3.943], [9.11, 4.173, 1.625], [3.046, 9.279, 7.924], [12.939, 5.646, 6.122], [2.617, 0.736, 6.138], [2.511, 2.991, 5.329], [11.555, 5.758, 8.256], [9.662, 12.809, 6.601], [7.611, 5.335, 4.705], [9.867, 8.109, 3.38], [2.35, 7.409, 3.588], [7.039, 2.548, 9.522], [9.681, 5.694, 3.53], [8.666, 5.221, 6.88], [5.774, 6.819, 7.704], [12.31, 7.978, 3.087], [1.673, 4.562, 6.977], [5.573, 9.369, 3.979], [12.872, 5.87, 1.851], [0.898, 2.946, 3.439], [6.148, 11.599, 4.834], [4.236, 4.081, 4.07], [8.188, 10.925, 6.088], [0.424, 7.681, 5.055], [11.791, 10.231, 6.608], [2.177, 10.867, 4.882], [9.755, 8.907, 5.75]], "S": [[1.133, 0.51, 7.839], [9.703, 0.471, 12.855], [2.571, 0.194, 2.514], [6.206, 6.01, 13.411], [11.905, 4.734, 11.42], [1.853, 11.493, 10.972], [9.328, 2.315, 9.1], [4.04, 13.059, 13.135], [10.467, 10.793, 12.098], [3.304, 6.372, 7.013], [7.145, 11.469, 13.115], [9.446, 11.451, 2.05], [2.437, 8.528, 9.938], [1.508, 5.98, 11.909], [12.02, 8.041, 12.426], [8.839, 7.855, 9.443], [6.613, 1.641, 5.494], [11.524, 0.013, 9.94], [12.922, 1.029, 3.559], [6.123, 12.497, 2.762], [1.373, 1.518, 11.279], [2.016, 3.79, 9.087], [11.137, 10.316, 8.791], [11.728, 2.426, 6.69], [4.366, 6.05, 10.346], [12.941, 12.918, 13.281], [4.019, 0.591, 9.736], [13.077, 9.803, 1.951], [11.024, 3.069, 0.947], [11.656, 12.261, 5.65], [6.948, 9.042, 2.213], [5.075, 3.204, 12.116], [13.074, 7.23, 9.208], [9.663, 1.659, 3.807], [8.046, 12.016, 9.656], [3.806, 8.466, 13.095], [9.474, 5.872, 0.095], [7.625, 4.883, 10.386], [6.037, 9.08, 10.947]], "Si": [[9.734, 7.255, 7.542], [4.186, 8.062, 11.038], [0.87, 11.294, 12.848], [9.187, 11.902, 13.391], [11.262, 12.759, 11.927], [2.826, 13.34, 11.414], [7.354, 11.081, 1.78], [11.399, 4.982, 0.094], [8.735, 1.485, 5.743], [1.888, 6.013, 1.751], [10.091, 12.17, 8.866], [5.535, 4.043, 0.676], [3.987, 6.307, 4.922], [11.519, 2.375, 4.565], [6.885, 8.6, 9.03], [6.828, 4.71, 8.286], [12.999, 6.551, 11.195], [6.498, 3.303, 4.011], [1.915, 7.468, 13.373], [5.832, 5.097, 11.56], [6.986, 10.794, 8.18], [9.67, 3.052, 7.158], [0.192, 9.091, 0.007], [2.132, 1.673, 9.304]]}}, "notes_on_the_results": {"known_limit": "A later test found that the cells of amorphous Ge₃₇Si₂₄S₃₉ have partly unmixed. On average, Ge is 58% of the atoms in a cell's richer half and 14% in the other, where a random mix would give about 45% and 29%. The means over the cells may therefore depend on their size, and needn't be a uniform film's."}, "run_times": ["melt and quench on a learned NEP in LAMMPS, and an anneal on PET-MAD-S 1.6, 6 runs (100 atoms): 1,198 to 1,585 s each on 4 vCPUs (AMD EPYC).", "r²SCAN+rVV10 relaxation in VASP, 6 runs (100 atoms): 375 to 1,338 s each on 16 vCPUs (AMD EPYC, Intel Xeon).", "r²SCAN response to a field in VASP, 4 runs (100 atoms): 1,176 to 2,385 s each on 16 vCPUs (AMD EPYC, Intel Xeon).", "r²SCAN+rVV10 force constants in VASP, 4 runs (100 atoms): 428 to 744 s each on 16 vCPUs (AMD EPYC, Intel Xeon).", "r²SCAN+rVV10 elastic constants in VASP, 6 runs (100 atoms): 760 to 1,409 s each on 16 vCPUs (AMD EPYC).", "HSE06 levels in VASP, 4 runs (100 atoms): 112 to 219 s each on 16 vCPUs (AMD EPYC).", "r²SCAN optical spectrum in VASP, 4 runs (100 atoms): 391 to 756 s each on 16 vCPUs (AMD EPYC)."]}